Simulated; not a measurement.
{"formula": "Ce4AsS3", "space_group": "I4/mmm", "property": "magnetic ground state among collinear orders", "method": {"name": "r²SCAN", "program": "dft", "known_error": "On compounds of Ce, Yb and the actinides in our tests, it told rightly whether a magnet has a net moment or is an antiferromagnet in 29 of 41, and gave moments to 30 of 43 that have no magnetic order. Its competing phases and elements may have used any of our builds. Put on one zero, their energies agreed within 0.13 meV per atom in nine of ten, but about one magnetic run in fifty ended in another state."}, "notes": ["The moments are spins alone, and a site's is that within a sphere whose radius is about 0.4 of its atom's shortest bond.", "A label such as Ce1 counts that element's sites, in the structure's order.", "The polarisation is averaged over about 0.1 eV.", "r²SCAN leaves the 4f electron of trivalent Ce at the Fermi level, which can make an insulator a metal. A partly filled 4f shell has several states in r²SCAN, and a calculation can end in one that is up to 0.1 eV per atom above the lowest.", "r²SCAN can give a metal moments that are too large, or that the real one lacks, and can choose the wrong order.", "The moment on Ce is the spin alone, without the orbital moment, which opposes the spin and is usually larger."], "caution": "Some of these results are doubtful; see the notes after them.", "values": {"magnetic_order": "ferrimagnetic", "kind_of_order_is_decided_in_this_method": false, "net_moment_μB_per_formula_unit": 0.12, "magnetisation_T": 0.007, "site_moments_μB": {"Ce1": -1.01, "Ce2": 1.04}, "spin_polarisation_at_fermi_level_percent": 1, "list_of_orders": [{"order": "the ground state's order (spins opposed in all of the Ce1–Ce2 pairs at 4.13 Å, none of the Ce1–Ce1 pairs at 4.15 Å, none of the Ce2–Ce2 pairs at 5.80 Å, none of the Ce1–Ce1 pairs at 5.87 Å and none of the Ce2–Ce2 pairs at 5.88 Å)", "energy_meV_per_magnetic_atom": -50}, {"order": "spins opposed in half of the Ce1–Ce2 pairs at 4.13 Å, all of the Ce1–Ce1 pairs at 4.15 Å, none of the Ce2–Ce2 pairs at 5.80 Å, 1/3 of the Ce1–Ce1 pairs at 5.87 Å and none of the Ce2–Ce2 pairs at 5.88 Å", "energy_meV_per_magnetic_atom": -48}, {"order": "spins opposed in half of the Ce1–Ce2 pairs at 4.13 Å, all of the Ce1–Ce1 pairs at 4.15 Å, all of the Ce2–Ce2 pairs at 5.80 Å, 1/3 of the Ce1–Ce1 pairs at 5.87 Å and none of the Ce2–Ce2 pairs at 5.88 Å", "energy_meV_per_magnetic_atom": -47}, {"order": "spins opposed in half of the Ce1–Ce2 pairs at 4.13 Å, half of the Ce1–Ce1 pairs at 4.15 Å, all of the Ce2–Ce2 pairs at 5.80 Å, all of the Ce1–Ce1 pairs at 5.87 Å and all of the Ce2–Ce2 pairs at 5.88 Å", "energy_meV_per_magnetic_atom": -47}, {"order": "parallel spins", "energy_meV_per_magnetic_atom": 0}]}, "structure": {"cell": {"a": 5.886, "c": 11.773}, "sites": [["Ce", "4c", 0, 0.5, 0], ["Ce", "4e", 0, 0, 0.252], ["As", "2a", 0, 0, 0], ["S", "2b", 0, 0, 0.5], ["S", "4d", 0, 0.5, 0.25]], "relaxed_in": "r²SCAN", "starting_structure": "a calculated one from the Alexandria database"}, "ground_state": {"method": "r²SCAN", "program": "dft", "energy_above_hull_meV_per_atom": 0}, "notes_on_the_results": {"notes": ["By their coarse meshes of k-points, the list's energies can be several meV off.", "The magnetic order is undecided, since the lowest states are too close to rank with confidence. One of them has a net moment of 2.2 μB per formula unit, and the values are for another. Spins are opposed in all of the Ce1–Ce2 pairs at 4.15 Å and in none of the Ce1–Ce1 pairs at 4.16 Å. The pairs that S bridges at over 140° are Ce–S–Ce at 5.84 Å (180°) and 5.89 Å (179 to 180°), all parallel.", "This is the lowest state found from 15 collinear starts. The list's distances and energies, per Ce, are from rougher runs with fewer k-points, on the structure relaxed from parallel spins. With the two compared states relaxed and with the full k-points, this state lies 53 meV per Ce below parallel spins. The list leaves out further states, from −47 up.", "In our runs on such 4f spins, the parallel order and the best opposed one mostly lie within a few meV, so a difference this large probably comes from another filling of the 4f orbitals. So the order is in doubt."]}}